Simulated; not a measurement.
{"formula": "ZnSc6S4", "space_group": "Cmcm", "property": "band gap", "method": {"name": "HSE06, without phonons or spin–orbit coupling", "program": "dft", "known_error": "In our tests HSE06 closed several narrow gaps, of up to 0.3 eV, and an optical one of 0.75 eV. A zero can also be false where the real crystal has a lower symmetry."}, "notes": ["The calculation keeps the crystal's symmetry, so it could miss a gap that needs orbitals or charges to order, or atoms to pair."], "structure": {"cell": {"a": 3.66, "b": 12.106, "c": 18.699}, "sites": [["Zn", "4c", 0, 0.1651, 0.25], ["Sc", "4a", 0, 0, 0], ["Sc", "4c", 0, 0.8392, 0.25], ["Sc", "8f", 0, 0.2735, 0.0872], ["Sc", "8f", 0, 0.4543, 0.6634], ["S", "8f", 0, 0.0892, 0.6234], ["S", "8f", 0, 0.3612, 0.5407]], "relaxed_in": "r²SCAN", "starting_structure": "a calculated one from the Alexandria database"}, "values": {"band_gap_eV": 0.0}, "ground_state": {"method": "r²SCAN", "program": "dft", "energy_above_hull_meV_per_atom": 0, "band_gap_eV": 0.0, "magnetic_order": "none"}, "run_times": {"this_property": ["HSE06 single point with band energies (22 atoms, 54 k-points, bands at 11 k-points): 47 s on 32 vCPUs (AMD EPYC)."]}}